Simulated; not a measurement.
{"material": "amorphous Hf₀.₈Sc₀.₂O₁.₉ on GaN", "family": "amorphous insulators on GaN and silicon carbide", "design": {"channel": "GaN", "host": "Hf", "guest": "Sc", "share": 0.2, "nitrogen": 0}, "what": "one periodic stack of amorphous Hf₀.₈Sc₀.₂O₁.₉ and GaN(0001), with two interfaces", "formula": "Ga120Hf32Sc8H18N120O85", "method": "Quenched from the melt with the learned potential PET-MAD, and partly relaxed in r²SCAN with the channel's inner planes held. The barriers use this stack's line-up, HSE06 edges for the channel, and dielectric-dependent PBE0 edges for the vibrating glass. The channel is two mirrored halves, whose backs are capped with hydrogen and face each other across a gap.", "check_against_measurements": {"summary": "Barriers for holes were compared with 18 photoemission values from three groups, mostly of simple oxides on GaN. A change of insulator within one group's values was 0.63 eV off, against 1.03 eV for predicting no change, but among the metal oxides alone it was hardly better than predicting no change. Barriers for electrons failed the same check (1.6 eV off, no better than no change), and oxynitrides, the interface's own dipole and the other properties are unchecked.", "properties": {"barrier for holes": {"bar": "missed, with an error in a change of 0.63 eV, where 0.5 was allowed and predicting no change gives 1.03", "least_change_taken_as_resolved": "0.65 eV"}}, "failed": {"barrier for electrons": "an error in a change of 1.63 eV, against a bar of 0.50 and 1.60 for predicting no change"}}, "known_limit": "Against 12 measured cases on GaN and SiC, ten of this method's conduction edges were within about 0.8 eV, as often high as low. MgO's was about 3 eV too low, and that of an oxide of Al and Ti 1.5 eV too high. So a change in the barrier for electrons between insulators was no better than predicting none.", "caveats": ["By our own rule, a cell is partly crystallised if its cations' strongest Bragg peak is over half a perfect crystal's. Glassy ones have 0.15 to 0.4 of it, and some lie between.", "The hybrid's gaps of these glasses can miss those of real films by about 2 eV either way. Silica's is 9.9 eV against a measured 8.9 (Afanas'ev and Stesmans, 2000), and MgO's barriers on GaN are 2.3 eV for holes and 0.1 for electrons, against a measured 1.2 and 2.8 (Supardan and colleagues, 2019)."], "against_photoemission": "This very pair wasn't compared. In the check's HfO₂ on GaN, the barrier for holes is 0.31 eV above the median of 2 series of measurements (whose values span 1.3 eV). This design may miss by another amount.", "quench_ps": 13.8, "partly_crystallised": false, "strongest_bragg_peak_of_the_cations": 0.306, "barriers_ev": {"electrons": 1.482, "holes": 1.597}, "r2scan_gap_at_one_k_point_ev": 2.317, "largest_force_left_ev_angstrom": 0.105, "structure_from_learned_potential": {"lattice_angstrom": [[9.567, 5.524, 0.0], [-9.567, 5.524, 0.0], [0.0, 0.0, 45.212]], "sites_fractional": [["Ga", 0.0046, 0.504, 0.6181], ["Ga", 0.1684, 0.8326, 0.6195], ["Ga", 0.0065, 0.0002, 0.6222], ["Ga", 0.1731, 0.3355, 0.6198], ["Ga", 0.3396, 0.667, 0.6217], ["Ga", 0.3383, 0.1699, 0.6203], ["Ga", 0.5059, 0.5008, 0.6218], ["Ga", 0.6709, 0.8327, 0.6226], ["Ga", 0.5021, 0.9987, 0.6218], ["Ga", 0.6683, 0.3318, 0.6211], ["Ga", 0.8353, 0.6666, 0.6211], ["Ga", 0.8388, 0.1694, 0.6199], ["N", 0.1738, 0.6691, 0.6061], ["N", 0.3356, 0.0005, 0.6069], ["N", 0.1707, 0.1686, 0.6065], ["N", 0.3398, 0.5001, 0.6065], ["N", 0.5052, 0.8338, 0.6073], ["N", 0.5042, 0.3352, 0.6066], ["N", 0.6692, 0.6654, 0.6068], ["N", 0.839, 0.0016, 0.608], ["N", 0.6703, 0.1666, 0.6065], ["N", 0.8343, 0.499, 0.6066], ["N", 0.0009, 0.8317, 0.6062], ["N", 0.0055, 0.3361, 0.6062], ["Ga", 0.1685, 0.6675, 0.563], ["Ga", 0.3341, 0.0003, 0.5634], ["Ga", 0.167, 0.1666, 0.5634], ["Ga", 0.3347, 0.5002, 0.5634], ["Ga", 0.501, 0.8334, 0.564], ["Ga", 0.5006, 0.3341, 0.5634], ["Ga", 0.6666, 0.6663, 0.5636], ["Ga", 0.834, 0.9996, 0.564], ["Ga", 0.6668, 0.1666, 0.5634], ["Ga", 0.8327, 0.4998, 0.5632], ["Ga", 0.9997, 0.8331, 0.5633], ["Ga", 0.0007, 0.3333, 0.5629], ["N", 0.0, 0.5, 0.549], ["N", 0.1667, 0.8333, 0.549], ["N", 0.0, 0.0, 0.549], ["N", 0.1667, 0.3333, 0.549], ["N", 0.3333, 0.6667, 0.549], ["N", 0.3333, 0.1667, 0.549], ["N", 0.5, 0.5, 0.549], ["N", 0.6667, 0.8333, 0.549], ["N", 0.5, 0.0, 0.549], ["N", 0.6667, 0.3333, 0.549], ["N", 0.8333, 0.6667, 0.549], ["N", 0.8333, 0.1667, 0.549], ["Ga", 0.0, 0.5, 0.5057], ["Ga", 0.1667, 0.8333, 0.5057], ["Ga", 0.0, 0.0, 0.5057], ["Ga", 0.1667, 0.3333, 0.5057], ["Ga", 0.3333, 0.6667, 0.5057], ["Ga", 0.3333, 0.1667, 0.5057], ["Ga", 0.5, 0.5, 0.5057], ["Ga", 0.6667, 0.8333, 0.5057], ["Ga", 0.5, 0.0, 0.5057], ["Ga", 0.6667, 0.3333, 0.5057], ["Ga", 0.8333, 0.6667, 0.5057], ["Ga", 0.8333, 0.1667, 0.5057], ["N", 0.1667, 0.6667, 0.4915], ["N", 0.3333, 1.0, 0.4915], ["N", 0.1667, 0.1667, 0.4915], ["N", 0.3333, 0.5, 0.4915], ["N", 0.5, 0.8333, 0.4915], ["N", 0.5, 0.3333, 0.4915], ["N", 0.6667, 0.6667, 0.4915], ["N", 0.8333, 1.0, 0.4915], ["N", 0.6667, 0.1667, 0.4915], ["N", 0.8333, 0.5, 0.4915], ["N", 0.0, 0.8333, 0.4915], ["N", 1.0, 0.3333, 0.4915], ["Ga", 0.1667, 0.6667, 0.4482], ["Ga", 0.3333, 1.0, 0.4482], ["Ga", 0.1667, 0.1667, 0.4482], ["Ga", 0.3333, 0.5, 0.4482], ["Ga", 0.5, 0.8333, 0.4482], ["Ga", 0.5, 0.3333, 0.4482], ["Ga", 0.6667, 0.6667, 0.4482], ["Ga", 0.8333, 1.0, 0.4482], ["Ga", 0.6667, 0.1667, 0.4482], ["Ga", 0.8333, 0.5, 0.4482], ["Ga", 0.0, 0.8333, 0.4482], ["Ga", 1.0, 0.3333, 0.4482], ["N", 0.0, 0.5, 0.4341], ["N", 0.1667, 0.8333, 0.4341], ["N", 0.0, 0.0, 0.4341], ["N", 0.1667, 0.3333, 0.4341], ["N", 0.3333, 0.6667, 0.4341], ["N", 0.3333, 0.1667, 0.4341], ["N", 0.5, 0.5, 0.4341], ["N", 0.6667, 0.8333, 0.4341], ["N", 0.5, 0.0, 0.4341], ["N", 0.6667, 0.3333, 0.4341], ["N", 0.8333, 0.6667, 0.4341], ["N", 0.8333, 0.1667, 0.4341], ["Ga", 0.0, 0.5, 0.3908], ["Ga", 0.1667, 0.8333, 0.3908], ["Ga", 0.0, 0.0, 0.3908], ["Ga", 0.1667, 0.3333, 0.3908], ["Ga", 0.3333, 0.6667, 0.3908], ["Ga", 0.3333, 0.1667, 0.3908], ["Ga", 0.5, 0.5, 0.3908], ["Ga", 0.6667, 0.8333, 0.3908], ["Ga", 0.5, 0.0, 0.3908], ["Ga", 0.6667, 0.3333, 0.3908], ["Ga", 0.8333, 0.6667, 0.3908], ["Ga", 0.8333, 0.1667, 0.3908], ["N", 0.1667, 0.6667, 0.3766], ["N", 0.3333, 1.0, 0.3766], ["N", 0.1667, 0.1667, 0.3766], ["N", 0.3333, 0.5, 0.3766], ["N", 0.5, 0.8333, 0.3766], ["N", 0.5, 0.3333, 0.3766], ["N", 0.6667, 0.6667, 0.3766], ["N", 0.8333, 1.0, 0.3766], ["N", 0.6667, 0.1667, 0.3766], ["N", 0.8333, 0.5, 0.3766], ["N", 0.0, 0.8333, 0.3766], ["N", 1.0, 0.3333, 0.3766], ["H", 0.3333, 1.0, 0.3541], ["H", 0.1667, 0.1667, 0.3541], ["H", 0.3333, 0.5, 0.3541], ["H", 0.5, 0.8333, 0.3541], ["H", 0.6667, 0.6667, 0.3541], ["H", 0.6667, 0.1667, 0.3541], ["H", 0.8333, 0.5, 0.3541], ["H", 0.0, 0.8333, 0.3541], ["H", 1.0, 0.3333, 0.3541], ["Ga", 0.9967, 0.4978, 0.9997], ["Ga", 0.1682, 0.8321, 0.9977], ["Ga", 0.0022, 0.0002, 0.0034], ["Ga", 0.1656, 0.3325, 0.0023], ["Ga", 0.3344, 0.6665, 0.9998], ["Ga", 0.3334, 0.1658, 0.0026], ["Ga", 0.4992, 0.4973, 0.0012], ["Ga", 0.6665, 0.8308, 1.0], ["Ga", 0.4984, 0.9988, 0.9982], ["Ga", 0.6677, 0.3327, 0.0006], ["Ga", 0.834, 0.6699, 0.9993], ["Ga", 0.83, 0.1659, 0.9982], ["N", 0.1653, 0.6638, 0.0133], ["N", 0.3312, 0.997, 0.014], ["N", 0.1672, 0.1681, 0.0159], ["N", 0.333, 0.4996, 0.0145], ["N", 0.5006, 0.8327, 0.0136], ["N", 0.502, 0.3324, 0.0151], ["N", 0.6668, 0.6646, 0.0145], ["N", 0.8324, 0.0008, 0.0136], ["N", 0.664, 0.1644, 0.0138], ["N", 0.8333, 0.5021, 0.0135], ["N", 0.0029, 0.8323, 0.0144], ["N", 0.9972, 0.3321, 0.0139], ["Ga", 0.1665, 0.6665, 0.0568], ["Ga", 0.3329, 0.9986, 0.0571], ["Ga", 0.167, 0.1671, 0.0585], ["Ga", 0.3337, 0.5006, 0.0577], ["Ga", 0.5002, 0.8335, 0.0569], ["Ga", 0.5009, 0.3335, 0.0579], ["Ga", 0.6672, 0.6666, 0.0575], ["Ga", 0.8325, 0.0005, 0.0572], ["Ga", 0.6659, 0.1658, 0.057], ["Ga", 0.8335, 0.5007, 0.0571], ["Ga", 0.001, 0.8324, 0.0574], ["Ga", 0.999, 0.333, 0.0573], ["N", 0.0, 0.5, 0.0716], ["N", 0.1667, 0.8333, 0.0716], ["N", 0.0, 0.0, 0.0716], ["N", 0.1667, 0.3333, 0.0716], ["N", 0.3333, 0.6667, 0.0716], ["N", 0.3333, 0.1667, 0.0716], ["N", 0.5, 0.5, 0.0716], ["N", 0.6667, 0.8333, 0.0716], ["N", 0.5, 0.0, 0.0716], ["N", 0.6667, 0.3333, 0.0716], ["N", 0.8333, 0.6667, 0.0716], ["N", 0.8333, 0.1667, 0.0716], ["Ga", 0.0, 0.5, 0.1149], ["Ga", 0.1667, 0.8333, 0.1149], ["Ga", 0.0, 0.0, 0.1149], ["Ga", 0.1667, 0.3333, 0.1149], ["Ga", 0.3333, 0.6667, 0.1149], ["Ga", 0.3333, 0.1667, 0.1149], ["Ga", 0.5, 0.5, 0.1149], ["Ga", 0.6667, 0.8333, 0.1149], ["Ga", 0.5, 0.0, 0.1149], ["Ga", 0.6667, 0.3333, 0.1149], ["Ga", 0.8333, 0.6667, 0.1149], ["Ga", 0.8333, 0.1667, 0.1149], ["N", 0.1667, 0.6667, 0.129], ["N", 0.3333, 1.0, 0.129], ["N", 0.1667, 0.1667, 0.129], ["N", 0.3333, 0.5, 0.129], ["N", 0.5, 0.8333, 0.129], ["N", 0.5, 0.3333, 0.129], ["N", 0.6667, 0.6667, 0.129], ["N", 0.8333, 1.0, 0.129], ["N", 0.6667, 0.1667, 0.129], ["N", 0.8333, 0.5, 0.129], ["N", 0.0, 0.8333, 0.129], ["N", 1.0, 0.3333, 0.129], ["Ga", 0.1667, 0.6667, 0.1723], ["Ga", 0.3333, 1.0, 0.1723], ["Ga", 0.1667, 0.1667, 0.1723], ["Ga", 0.3333, 0.5, 0.1723], ["Ga", 0.5, 0.8333, 0.1723], ["Ga", 0.5, 0.3333, 0.1723], ["Ga", 0.6667, 0.6667, 0.1723], ["Ga", 0.8333, 1.0, 0.1723], ["Ga", 0.6667, 0.1667, 0.1723], ["Ga", 0.8333, 0.5, 0.1723], ["Ga", 0.0, 0.8333, 0.1723], ["Ga", 1.0, 0.3333, 0.1723], ["N", 0.0, 0.5, 0.1865], ["N", 0.1667, 0.8333, 0.1865], ["N", 0.0, 0.0, 0.1865], ["N", 0.1667, 0.3333, 0.1865], ["N", 0.3333, 0.6667, 0.1865], ["N", 0.3333, 0.1667, 0.1865], ["N", 0.5, 0.5, 0.1865], ["N", 0.6667, 0.8333, 0.1865], ["N", 0.5, 0.0, 0.1865], ["N", 0.6667, 0.3333, 0.1865], ["N", 0.8333, 0.6667, 0.1865], ["N", 0.8333, 0.1667, 0.1865], ["Ga", 0.0, 0.5, 0.2298], ["Ga", 0.1667, 0.8333, 0.2298], ["Ga", 0.0, 0.0, 0.2298], ["Ga", 0.1667, 0.3333, 0.2298], ["Ga", 0.3333, 0.6667, 0.2298], ["Ga", 0.3333, 0.1667, 0.2298], ["Ga", 0.5, 0.5, 0.2298], ["Ga", 0.6667, 0.8333, 0.2298], ["Ga", 0.5, 0.0, 0.2298], ["Ga", 0.6667, 0.3333, 0.2298], ["Ga", 0.8333, 0.6667, 0.2298], ["Ga", 0.8333, 0.1667, 0.2298], ["N", 0.1667, 0.6667, 0.2439], ["N", 0.3333, 1.0, 0.2439], ["N", 0.1667, 0.1667, 0.2439], ["N", 0.3333, 0.5, 0.2439], ["N", 0.5, 0.8333, 0.2439], ["N", 0.5, 0.3333, 0.2439], ["N", 0.6667, 0.6667, 0.2439], ["N", 0.8333, 1.0, 0.2439], ["N", 0.6667, 0.1667, 0.2439], ["N", 0.8333, 0.5, 0.2439], ["N", 0.0, 0.8333, 0.2439], ["N", 1.0, 0.3333, 0.2439], ["H", 0.3333, 1.0, 0.2665], ["H", 0.1667, 0.1667, 0.2665], ["H", 0.3333, 0.5, 0.2665], ["H", 0.5, 0.8333, 0.2665], ["H", 0.6667, 0.6667, 0.2665], ["H", 0.6667, 0.1667, 0.2665], ["H", 0.8333, 0.5, 0.2665], ["H", 0.0, 0.8333, 0.2665], ["H", 1.0, 0.3333, 0.2665], ["O", 0.0125, 0.5173, 0.6598], ["Hf", 0.3524, 0.509, 0.6881], ["O", 0.3312, 0.187, 0.9622], ["O", 0.843, 0.6595, 0.6624], ["O", 0.8042, 0.6188, 0.8544], ["O", 0.7429, 0.0719, 0.8873], ["Hf", 0.2305, 0.8089, 0.7591], ["O", 0.9077, 0.8047, 0.8157], ["O", 0.9833, 0.4861, 0.9571], ["O", 0.817, 0.1851, 0.9583], ["Hf", 0.8405, 0.9403, 0.8073], ["Hf", 0.6708, 0.4473, 0.8758], ["O", 0.1573, 0.6413, 0.9112], ["O", 0.4951, 0.9146, 0.853], ["O", 0.7234, 0.1089, 0.8267], ["Hf", 0.2745, 0.181, 0.7449], ["Hf", 0.8386, 0.0665, 0.7409], ["O", 0.9481, 0.0002, 0.7684], ["Hf", 0.166, 0.4897, 0.9347], ["O", 0.1876, 0.4809, 0.7136], ["Hf", 0.8128, 0.3143, 0.9302], ["O", 0.977, 0.2368, 0.7184], ["O", 0.199, 0.9691, 0.7663], ["O", 0.348, 0.6411, 0.6611], ["O", 0.1788, 0.271, 0.8596], ["O", 0.0545, 0.0046, 0.6608], ["O", 0.8852, 0.24, 0.7689], ["O", 0.3236, 0.2274, 0.9086], ["O", 0.0002, 0.0815, 0.9091], ["O", 0.8557, 0.9378, 0.8595], ["Hf", 0.5041, 0.3306, 0.9365], ["O", 0.4398, 0.116, 0.8446], ["O", 0.6502, 0.3131, 0.6621], ["O", 0.4673, 0.2562, 0.7635], ["O", 0.6945, 0.3294, 0.8395], ["O", 0.973, 0.5287, 0.8243], ["O", 0.9728, 0.8117, 0.9076], ["Hf", 0.9674, 0.8233, 0.8625], ["O", 0.8716, 0.5018, 0.9012], ["Hf", 0.5165, 0.2671, 0.8084], ["Hf", 0.3446, 0.4718, 0.8681], ["O", 0.6948, 0.9617, 0.7756], ["O", 0.6661, 0.7093, 0.7755], ["O", 0.1588, 0.5986, 0.7666], ["Hf", 0.9438, 0.1499, 0.8714], ["O", 0.2225, 0.5651, 0.8553], ["Sc", 0.9936, 0.8664, 0.7455], ["O", 0.4835, 0.7901, 0.9081], ["O", 0.1449, 0.8026, 0.7189], ["O", 0.4709, 0.3765, 0.8589], ["Hf", 0.2351, 0.6035, 0.8092], ["Hf", 0.03, 0.5249, 0.871], ["O", 0.6316, 0.2682, 0.902], ["Hf", 0.0223, 0.3638, 0.6826], ["Sc", 0.5307, 0.6539, 0.9308], ["Hf", 0.5466, 0.6251, 0.812], ["O", 0.4746, 0.9797, 0.9586], ["O", 0.3477, 0.3291, 0.7123], ["Hf", 0.533, 0.1134, 0.7449], ["O", 0.6708, 0.34, 0.9588], ["Hf", 0.7947, 0.496, 0.7388], ["O", 0.3518, 0.1765, 0.6616], ["O", 0.0208, 0.0091, 0.9624], ["Hf", 0.0793, 0.3907, 0.7521], ["Sc", 0.3082, 0.1723, 0.8644], ["O", 0.4322, 0.6969, 0.7879], ["Hf", 0.1632, 0.1713, 0.9375], ["Sc", 0.6202, 0.1333, 0.863], ["Sc", 0.6702, 0.1497, 0.6815], ["Sc", 0.0013, 0.6734, 0.9323], ["Hf", 0.006, 0.6665, 0.6863], ["O", 0.6424, 0.5027, 0.7152], ["O", 0.2857, 0.8088, 0.8087], ["O", 0.548, 0.1128, 0.7895], ["O", 0.7732, 0.4039, 0.7815], ["O", 0.4953, 0.4832, 0.9606], ["O", 0.5128, 0.4911, 0.6649], ["O", 0.3872, 0.1087, 0.7152], ["O", 0.5154, 0.0078, 0.6618], ["O", 0.1564, 0.3242, 0.9602], ["O", 0.6194, 0.4901, 0.8079], ["Hf", 0.3516, 0.8439, 0.9295], ["O", 0.665, 0.0575, 0.7227], ["O", 0.3377, 0.9493, 0.8967], ["O", 0.1553, 0.9841, 0.8546], ["O", 0.1121, 0.0395, 0.7191], ["O", 0.6455, 0.8323, 0.8253], ["O", 0.5247, 0.6419, 0.8588], ["O", 0.936, 0.32, 0.8542], ["O", 0.0883, 0.7285, 0.8619], ["O", 0.6946, 0.8118, 0.6616], ["O", 0.1593, 0.8244, 0.6614], ["O", 0.1886, 0.2922, 0.7646], ["Sc", 0.5392, 0.9381, 0.8075], ["O", 0.3216, 0.4914, 0.9109], ["Hf", 0.1732, 0.2712, 0.8109], ["O", 0.8637, 0.7041, 0.9586], ["Hf", 0.5704, 0.7817, 0.7497], ["O", 0.8545, 0.2041, 0.6616], ["O", 0.3118, 0.2108, 0.8123], ["O", 0.8812, 0.7052, 0.7154], ["O", 0.6805, 0.8091, 0.9599], ["O", 0.3308, 0.652, 0.9584], ["Hf", 0.5145, 0.3224, 0.6919], ["Hf", 0.8606, 0.8648, 0.9349], ["Hf", 0.6304, 0.8537, 0.8732], ["O", 0.3364, 0.4771, 0.8186], ["O", 0.1716, 0.8067, 0.957], ["O", 0.0836, 0.3961, 0.8008], ["O", 0.4315, 0.8885, 0.7507], ["O", 0.928, 0.6681, 0.7681], ["O", 0.0018, 0.3516, 0.9079], ["O", 0.7078, 0.7786, 0.9051], ["Hf", 0.2037, 0.0067, 0.6833], ["O", 0.7609, 0.8638, 0.7243], ["O", 0.9444, 0.4886, 0.7156], ["Sc", 0.2891, 0.8945, 0.8545], ["O", 0.1731, 0.3524, 0.6617], ["Hf", 0.708, 0.6991, 0.6925], ["Hf", 0.8402, 0.59, 0.8081], ["Hf", 0.8576, 0.3052, 0.8109], ["O", 0.5088, 0.654, 0.7146], ["O", 0.978, 0.1319, 0.8232], ["O", 0.6578, 0.2847, 0.7196], ["O", 0.5908, 0.4989, 0.91]]}, "structure_after_r2scan": {"lattice_angstrom": [[9.567, 5.524, 0.0], [-9.567, 5.524, 0.0], [0.0, 0.0, 45.212]], "sites_fractional": [["Ga", 0.0024, 0.506, 0.6188], ["Ga", 0.1666, 0.8344, 0.62], ["Ga", 0.0042, 0.0009, 0.6219], ["Ga", 0.1718, 0.3363, 0.6194], ["Ga", 0.3371, 0.6682, 0.6211], ["Ga", 0.3361, 0.17, 0.6206], ["Ga", 0.5026, 0.5012, 0.6216], ["Ga", 0.6691, 0.8337, 0.6219], ["Ga", 0.5015, 0.9997, 0.6217], ["Ga", 0.6653, 0.332, 0.6213], ["Ga", 0.8332, 0.668, 0.6214], ["Ga", 0.8355, 0.17, 0.6197], ["N", 0.1709, 0.6702, 0.6063], ["N", 0.3344, 0.0013, 0.6071], ["N", 0.1692, 0.169, 0.6064], ["N", 0.3379, 0.5014, 0.6062], ["N", 0.5034, 0.8346, 0.607], ["N", 0.5018, 0.3355, 0.6066], ["N", 0.6674, 0.6658, 0.6067], ["N", 0.8374, 0.0029, 0.6077], ["N", 0.6683, 0.1681, 0.6063], ["N", 0.8321, 0.4999, 0.607], ["N", 0.9992, 0.8325, 0.6062], ["N", 0.0039, 0.338, 0.6065], ["Ga", 0.168, 0.6677, 0.5631], ["Ga", 0.3338, 0.0003, 0.5636], ["Ga", 0.1669, 0.1667, 0.5633], ["Ga", 0.3346, 0.5004, 0.5633], ["Ga", 0.5008, 0.8337, 0.5638], ["Ga", 0.5003, 0.334, 0.5634], ["Ga", 0.6666, 0.6663, 0.5636], ["Ga", 0.8339, 1.0, 0.5639], ["Ga", 0.6665, 0.1668, 0.5634], ["Ga", 0.8324, 0.5, 0.5635], ["Ga", 0.9995, 0.8331, 0.5634], ["Ga", 0.0006, 0.3338, 0.563], ["N", 0.0, 0.5, 0.549], ["N", 0.1667, 0.8333, 0.549], ["N", 0.0, 0.0, 0.549], ["N", 0.1667, 0.3333, 0.549], ["N", 0.3333, 0.6667, 0.549], ["N", 0.3333, 0.1667, 0.549], ["N", 0.5, 0.5, 0.549], ["N", 0.6667, 0.8333, 0.549], ["N", 0.5, 0.0, 0.549], ["N", 0.6667, 0.3333, 0.549], ["N", 0.8333, 0.6667, 0.549], ["N", 0.8333, 0.1667, 0.549], ["Ga", 0.0, 0.5, 0.5057], ["Ga", 0.1667, 0.8333, 0.5057], ["Ga", 0.0, 0.0, 0.5057], ["Ga", 0.1667, 0.3333, 0.5057], ["Ga", 0.3333, 0.6667, 0.5057], ["Ga", 0.3333, 0.1667, 0.5057], ["Ga", 0.5, 0.5, 0.5057], ["Ga", 0.6667, 0.8333, 0.5057], ["Ga", 0.5, 0.0, 0.5057], ["Ga", 0.6667, 0.3333, 0.5057], ["Ga", 0.8333, 0.6667, 0.5057], ["Ga", 0.8333, 0.1667, 0.5057], ["N", 0.1667, 0.6667, 0.4915], ["N", 0.3333, 1.0, 0.4915], ["N", 0.1667, 0.1667, 0.4915], ["N", 0.3333, 0.5, 0.4915], ["N", 0.5, 0.8333, 0.4915], ["N", 0.5, 0.3333, 0.4915], ["N", 0.6667, 0.6667, 0.4915], ["N", 0.8333, 1.0, 0.4915], ["N", 0.6667, 0.1667, 0.4915], ["N", 0.8333, 0.5, 0.4915], ["N", 0.0, 0.8333, 0.4915], ["N", 1.0, 0.3333, 0.4915], ["Ga", 0.1667, 0.6667, 0.4482], ["Ga", 0.3333, 1.0, 0.4482], ["Ga", 0.1667, 0.1667, 0.4482], ["Ga", 0.3333, 0.5, 0.4482], ["Ga", 0.5, 0.8333, 0.4482], ["Ga", 0.5, 0.3333, 0.4482], ["Ga", 0.6667, 0.6667, 0.4482], ["Ga", 0.8333, 1.0, 0.4482], ["Ga", 0.6667, 0.1667, 0.4482], ["Ga", 0.8333, 0.5, 0.4482], ["Ga", 0.0, 0.8333, 0.4482], ["Ga", 1.0, 0.3333, 0.4482], ["N", 0.0, 0.5, 0.4341], ["N", 0.1667, 0.8333, 0.4341], ["N", 0.0, 0.0, 0.4341], ["N", 0.1667, 0.3333, 0.4341], ["N", 0.3333, 0.6667, 0.4341], ["N", 0.3333, 0.1667, 0.4341], ["N", 0.5, 0.5, 0.4341], ["N", 0.6667, 0.8333, 0.4341], ["N", 0.5, 0.0, 0.4341], ["N", 0.6667, 0.3333, 0.4341], ["N", 0.8333, 0.6667, 0.4341], ["N", 0.8333, 0.1667, 0.4341], ["Ga", 0.0, 0.5, 0.3908], ["Ga", 0.1667, 0.8333, 0.3908], ["Ga", 0.0, 0.0, 0.3908], ["Ga", 0.1667, 0.3333, 0.3908], ["Ga", 0.3333, 0.6667, 0.3908], ["Ga", 0.3333, 0.1667, 0.3908], ["Ga", 0.5, 0.5, 0.3908], ["Ga", 0.6667, 0.8333, 0.3908], ["Ga", 0.5, 0.0, 0.3908], ["Ga", 0.6667, 0.3333, 0.3908], ["Ga", 0.8333, 0.6667, 0.3908], ["Ga", 0.8333, 0.1667, 0.3908], ["N", 0.1667, 0.6667, 0.3766], ["N", 0.3333, 1.0, 0.3766], ["N", 0.1667, 0.1667, 0.3766], ["N", 0.3333, 0.5, 0.3766], ["N", 0.5, 0.8333, 0.3766], ["N", 0.5, 0.3333, 0.3766], ["N", 0.6667, 0.6667, 0.3766], ["N", 0.8333, 1.0, 0.3766], ["N", 0.6667, 0.1667, 0.3766], ["N", 0.8333, 0.5, 0.3766], ["N", 0.0, 0.8333, 0.3766], ["N", 1.0, 0.3333, 0.3766], ["H", 0.3333, 1.0, 0.3541], ["H", 0.1667, 0.1667, 0.3541], ["H", 0.3333, 0.5, 0.3541], ["H", 0.5, 0.8333, 0.3541], ["H", 0.6667, 0.6667, 0.3541], ["H", 0.6667, 0.1667, 0.3541], ["H", 0.8333, 0.5, 0.3541], ["H", 0.0, 0.8333, 0.3541], ["H", 1.0, 0.3333, 0.3541], ["Ga", 0.996, 0.4978, 0.9995], ["Ga", 0.1659, 0.831, 0.998], ["Ga", 0.001, 0.9996, 0.0033], ["Ga", 0.1645, 0.3329, 0.0019], ["Ga", 0.3322, 0.6662, 0.9995], ["Ga", 0.3324, 0.1654, 0.0017], ["Ga", 0.4979, 0.4971, 0.0009], ["Ga", 0.6641, 0.8298, 0.0001], ["Ga", 0.4968, 0.9982, 0.9978], ["Ga", 0.6663, 0.331, 0.9988], ["Ga", 0.8317, 0.669, 0.9999], ["Ga", 0.8292, 0.1664, 0.9976], ["N", 0.1643, 0.664, 0.0135], ["N", 0.3299, 0.9969, 0.0137], ["N", 0.1667, 0.1683, 0.0154], ["N", 0.3317, 0.4996, 0.0143], ["N", 0.4986, 0.8323, 0.0135], ["N", 0.5014, 0.3317, 0.0144], ["N", 0.6648, 0.6641, 0.0147], ["N", 0.8312, 0.0005, 0.0134], ["N", 0.6631, 0.1641, 0.0133], ["N", 0.831, 0.5001, 0.013], ["N", 0.0014, 0.8319, 0.0145], ["N", 0.9962, 0.3317, 0.0137], ["Ga", 0.1664, 0.6665, 0.0568], ["Ga", 0.3328, 0.9988, 0.0569], ["Ga", 0.1672, 0.1673, 0.0583], ["Ga", 0.3334, 0.5006, 0.0575], ["Ga", 0.4997, 0.8335, 0.0568], ["Ga", 0.501, 0.3334, 0.0574], ["Ga", 0.6668, 0.6665, 0.0575], ["Ga", 0.8323, 0.0006, 0.057], ["Ga", 0.6658, 0.1661, 0.0566], ["Ga", 0.8328, 0.4999, 0.0568], ["Ga", 0.0008, 0.8325, 0.0575], ["Ga", 0.9987, 0.3329, 0.0571], ["N", 0.0, 0.5, 0.0716], ["N", 0.1667, 0.8333, 0.0716], ["N", 0.0, 0.0, 0.0716], ["N", 0.1667, 0.3333, 0.0716], ["N", 0.3333, 0.6667, 0.0716], ["N", 0.3333, 0.1667, 0.0716], ["N", 0.5, 0.5, 0.0716], ["N", 0.6667, 0.8333, 0.0716], ["N", 0.5, 0.0, 0.0716], ["N", 0.6667, 0.3333, 0.0716], ["N", 0.8333, 0.6667, 0.0716], ["N", 0.8333, 0.1667, 0.0716], ["Ga", 0.0, 0.5, 0.1149], ["Ga", 0.1667, 0.8333, 0.1149], ["Ga", 0.0, 0.0, 0.1149], ["Ga", 0.1667, 0.3333, 0.1149], ["Ga", 0.3333, 0.6667, 0.1149], ["Ga", 0.3333, 0.1667, 0.1149], ["Ga", 0.5, 0.5, 0.1149], ["Ga", 0.6667, 0.8333, 0.1149], ["Ga", 0.5, 0.0, 0.1149], ["Ga", 0.6667, 0.3333, 0.1149], ["Ga", 0.8333, 0.6667, 0.1149], ["Ga", 0.8333, 0.1667, 0.1149], ["N", 0.1667, 0.6667, 0.129], ["N", 0.3333, 1.0, 0.129], ["N", 0.1667, 0.1667, 0.129], ["N", 0.3333, 0.5, 0.129], ["N", 0.5, 0.8333, 0.129], ["N", 0.5, 0.3333, 0.129], ["N", 0.6667, 0.6667, 0.129], ["N", 0.8333, 1.0, 0.129], ["N", 0.6667, 0.1667, 0.129], ["N", 0.8333, 0.5, 0.129], ["N", 0.0, 0.8333, 0.129], ["N", 1.0, 0.3333, 0.129], ["Ga", 0.1667, 0.6667, 0.1723], ["Ga", 0.3333, 1.0, 0.1723], ["Ga", 0.1667, 0.1667, 0.1723], ["Ga", 0.3333, 0.5, 0.1723], ["Ga", 0.5, 0.8333, 0.1723], ["Ga", 0.5, 0.3333, 0.1723], ["Ga", 0.6667, 0.6667, 0.1723], ["Ga", 0.8333, 1.0, 0.1723], ["Ga", 0.6667, 0.1667, 0.1723], ["Ga", 0.8333, 0.5, 0.1723], ["Ga", 0.0, 0.8333, 0.1723], ["Ga", 1.0, 0.3333, 0.1723], ["N", 0.0, 0.5, 0.1865], ["N", 0.1667, 0.8333, 0.1865], ["N", 0.0, 0.0, 0.1865], ["N", 0.1667, 0.3333, 0.1865], ["N", 0.3333, 0.6667, 0.1865], ["N", 0.3333, 0.1667, 0.1865], ["N", 0.5, 0.5, 0.1865], ["N", 0.6667, 0.8333, 0.1865], ["N", 0.5, 0.0, 0.1865], ["N", 0.6667, 0.3333, 0.1865], ["N", 0.8333, 0.6667, 0.1865], ["N", 0.8333, 0.1667, 0.1865], ["Ga", 0.0, 0.5, 0.2298], ["Ga", 0.1667, 0.8333, 0.2298], ["Ga", 0.0, 0.0, 0.2298], ["Ga", 0.1667, 0.3333, 0.2298], ["Ga", 0.3333, 0.6667, 0.2298], ["Ga", 0.3333, 0.1667, 0.2298], ["Ga", 0.5, 0.5, 0.2298], ["Ga", 0.6667, 0.8333, 0.2298], ["Ga", 0.5, 0.0, 0.2298], ["Ga", 0.6667, 0.3333, 0.2298], ["Ga", 0.8333, 0.6667, 0.2298], ["Ga", 0.8333, 0.1667, 0.2298], ["N", 0.1667, 0.6667, 0.2439], ["N", 0.3333, 1.0, 0.2439], ["N", 0.1667, 0.1667, 0.2439], ["N", 0.3333, 0.5, 0.2439], ["N", 0.5, 0.8333, 0.2439], ["N", 0.5, 0.3333, 0.2439], ["N", 0.6667, 0.6667, 0.2439], ["N", 0.8333, 1.0, 0.2439], ["N", 0.6667, 0.1667, 0.2439], ["N", 0.8333, 0.5, 0.2439], ["N", 0.0, 0.8333, 0.2439], ["N", 1.0, 0.3333, 0.2439], ["H", 0.3333, 1.0, 0.2665], ["H", 0.1667, 0.1667, 0.2665], ["H", 0.3333, 0.5, 0.2665], ["H", 0.5, 0.8333, 0.2665], ["H", 0.6667, 0.6667, 0.2665], ["H", 0.6667, 0.1667, 0.2665], ["H", 0.8333, 0.5, 0.2665], ["H", 0.0, 0.8333, 0.2665], ["H", 1.0, 0.3333, 0.2665], ["O", 0.0066, 0.5208, 0.6609], ["Hf", 0.3494, 0.5181, 0.6883], ["O", 0.3267, 0.1855, 0.9612], ["O", 0.8392, 0.664, 0.6628], ["O", 0.8007, 0.6295, 0.8555], ["O", 0.7472, 0.1289, 0.8924], ["Hf", 0.2101, 0.8271, 0.7601], ["O", 0.8802, 0.8203, 0.8176], ["O", 0.9872, 0.4915, 0.9575], ["O", 0.8176, 0.1846, 0.9576], ["Hf", 0.827, 0.97, 0.8101], ["Hf", 0.6587, 0.4569, 0.8755], ["O", 0.1462, 0.6437, 0.9105], ["O", 0.4883, 0.9304, 0.8536], ["O", 0.7208, 0.1179, 0.8279], ["Hf", 0.2619, 0.1974, 0.7454], ["Hf", 0.8266, 0.0814, 0.7425], ["O", 0.9346, 0.0183, 0.7706], ["Hf", 0.1564, 0.4917, 0.9349], ["O", 0.1777, 0.4827, 0.7128], ["Hf", 0.7951, 0.2882, 0.9256], ["O", 0.9515, 0.2495, 0.7181], ["O", 0.1822, 0.9891, 0.7664], ["O", 0.3372, 0.6434, 0.6606], ["O", 0.1719, 0.2917, 0.8596], ["O", 0.0456, 0.0047, 0.6608], ["O", 0.8686, 0.2525, 0.7695], ["O", 0.3154, 0.2378, 0.908], ["O", 0.9957, 0.0848, 0.9084], ["O", 0.8366, 0.9618, 0.8606], ["Hf", 0.4979, 0.3315, 0.9355], ["O", 0.4233, 0.1274, 0.8445], ["O", 0.6421, 0.3141, 0.6622], ["O", 0.456, 0.2698, 0.7643], ["O", 0.6827, 0.3381, 0.839], ["O", 0.9679, 0.5495, 0.8236], ["O", 0.9597, 0.8075, 0.9084], ["Hf", 0.9509, 0.8395, 0.8645], ["O", 0.86, 0.4939, 0.9013], ["Hf", 0.5032, 0.2839, 0.8092], ["Hf", 0.3343, 0.4904, 0.8673], ["O", 0.6801, 0.9718, 0.7763], ["O", 0.6333, 0.7059, 0.771], ["O", 0.1498, 0.618, 0.7654], ["Hf", 0.9422, 0.1774, 0.8732], ["O", 0.2158, 0.5848, 0.8545], ["Sc", 0.9742, 0.8856, 0.7459], ["O", 0.4748, 0.7941, 0.9076], ["O", 0.1387, 0.8238, 0.7183], ["O", 0.4612, 0.3894, 0.8571], ["Hf", 0.2216, 0.6206, 0.8084], ["Hf", 0.0223, 0.5457, 0.8704], ["O", 0.6063, 0.274, 0.9003], ["Hf", 0.0206, 0.3647, 0.681], ["Sc", 0.5229, 0.6537, 0.9307], ["Hf", 0.5357, 0.641, 0.8098], ["O", 0.4706, 0.9793, 0.9582], ["O", 0.3422, 0.3413, 0.7121], ["Hf", 0.523, 0.1295, 0.7463], ["O", 0.6623, 0.3301, 0.9569], ["Hf", 0.7863, 0.5134, 0.7396], ["O", 0.3442, 0.1759, 0.6618], ["O", 0.0161, 0.0086, 0.9622], ["Hf", 0.0595, 0.41, 0.751], ["Sc", 0.2939, 0.1888, 0.864], ["O", 0.4202, 0.72, 0.7875], ["Hf", 0.1565, 0.1723, 0.9374], ["Sc", 0.6049, 0.1448, 0.8632], ["Sc", 0.6663, 0.1547, 0.6826], ["Sc", 0.9872, 0.666, 0.9337], ["Hf", 1.0, 0.6739, 0.687], ["O", 0.6356, 0.5139, 0.7138], ["O", 0.2716, 0.8257, 0.8091], ["O", 0.5472, 0.1349, 0.7909], ["O", 0.77, 0.4279, 0.7816], ["O", 0.4905, 0.4847, 0.9604], ["O", 0.5, 0.4906, 0.664], ["O", 0.3786, 0.1225, 0.7161], ["O", 0.5198, 0.0118, 0.6615], ["O", 0.1546, 0.3278, 0.9596], ["O", 0.6139, 0.5088, 0.8081], ["Hf", 0.3412, 0.8451, 0.9297], ["O", 0.6455, 0.055, 0.724], ["O", 0.327, 0.9528, 0.8974], ["O", 0.1389, 0.998, 0.8558], ["O", 0.101, 0.0568, 0.719], ["O", 0.6288, 0.8422, 0.8246], ["O", 0.5208, 0.654, 0.8585], ["O", 0.9329, 0.3433, 0.8535], ["O", 0.0743, 0.746, 0.8614], ["O", 0.6898, 0.8159, 0.661], ["O", 0.1531, 0.8289, 0.6616], ["O", 0.1707, 0.3059, 0.7634], ["Sc", 0.5227, 0.9494, 0.8075], ["O", 0.3166, 0.5026, 0.9101], ["Hf", 0.1626, 0.2917, 0.8096], ["O", 0.8536, 0.7022, 0.9592], ["Hf", 0.5537, 0.8016, 0.7482], ["O", 0.8477, 0.207, 0.6609], ["O", 0.2974, 0.2269, 0.8115], ["O", 0.8749, 0.7176, 0.716], ["O", 0.6717, 0.8077, 0.9598], ["O", 0.3247, 0.6531, 0.958], ["Hf", 0.5071, 0.3284, 0.6918], ["Hf", 0.8531, 0.8656, 0.9358], ["Hf", 0.6148, 0.8544, 0.873], ["O", 0.3262, 0.496, 0.817], ["O", 0.1631, 0.8056, 0.9571], ["O", 0.0706, 0.4141, 0.7994], ["O", 0.4126, 0.9082, 0.7524], ["O", 0.9277, 0.6966, 0.7691], ["O", 0.001, 0.3475, 0.9075], ["O", 0.7047, 0.791, 0.9045], ["Hf", 0.1933, 0.011, 0.6848], ["O", 0.7602, 0.881, 0.7248], ["O", 0.9406, 0.5054, 0.7191], ["Sc", 0.2745, 0.9087, 0.8551], ["O", 0.171, 0.3531, 0.661], ["Hf", 0.7043, 0.7142, 0.6938], ["Hf", 0.8347, 0.6125, 0.8088], ["Hf", 0.8452, 0.3207, 0.8115], ["O", 0.5044, 0.673, 0.713], ["O", 0.9746, 0.1563, 0.8248], ["O", 0.6521, 0.2964, 0.7205], ["O", 0.5817, 0.5077, 0.9098]]}, "definitions": "The barrier for holes is the channel's valence edge less the insulator's, and that for electrons is the insulator's conduction edge less the channel's. By our own rule, the glass's valence edge passes over one filled level for every 20 anions, which in oxides usually puts it 0.2 to 0.7 eV under the highest, and with nitrogen can put it further. Its conduction edge passes over up to as many empty levels that are spread over fewer than ten atoms.", "run_times": ["r²SCAN and HSE06 on the channel's crystal (4 atoms): 11 s on 16 vCPUs (Intel Xeon).", "melt, quench and vibrations of the glass with PET-MAD, 6 runs (87 atoms): 2,039 to 2,196 s each on 4 vCPUs (AMD EPYC).", "r²SCAN relaxation of the glass in the DFT code, 6 runs (87 atoms): 123 to 295 s each on 16 vCPUs (AMD EPYC, Intel Xeon).", "levels of the glass in the DFT code, once with HSE06 and twice with dielectric-dependent PBE0, 6 runs (87 atoms): 292 to 955 s each on 16 vCPUs (AMD EPYC, Intel Xeon).", "melt and quench of the insulator on the channel with PET-MAD, 10 runs (293 atoms): 838 to 5,181 s each on 16 vCPUs (AMD EPYC, Intel Xeon).", "r²SCAN relaxation of the stack in the DFT code, 10 runs (383 atoms): 419 to 1,387 s each on 16 vCPUs (AMD EPYC, Intel Xeon)."]}